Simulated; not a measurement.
{"formula": "Ba2Ga3Al5", "space_group": "P-4m2", "property": "plasma frequency and Fermi velocity", "method": {"name": "r²SCAN", "program": "The DFT code and BoltzTraP2 26.3.1", "known_error": "In our tests on 28 metals, its plasma frequencies missed the measured ones by 13% in the median and were mostly too high, most of all in the magnets Fe and FeSn, at 1.7 and 2.6 times the measured."}, "notes": ["The sums over the Fermi surface are at 300 K, without spin–orbit coupling. The plasma frequency is Drude's, unscreened. All electrons are taken to have one mean free path λ, which isn't calculated. Correlations that make electrons heavier are left out."], "caution": "Some of these results are doubtful; see the notes after them.", "values": {"plasma_frequency_eV": 3.51, "rms_fermi_velocity_1e5_m_per_s": 6.96, "resistivity_times_mean_free_path_1e-16_ohm_m2": 29.8, "lowest_plasma_frequency_eV": 1.83, "highest_plasma_frequency_eV": 4.1, "resistivity_times_mean_free_path_along_best_axis_1e-16_ohm_m2": 22.4, "resistivity_times_mean_free_path_along_worst_axis_1e-16_ohm_m2": 89.5}, "structure": {"cell": {"a": 4.548, "c": 11.107}, "sites": [["Ba", "2g", 0, 0.5, 0.2452], ["Ga", "1a", 0, 0, 0], ["Ga", "2g", 0, 0.5, 0.8718], ["Al", "1b", 0.5, 0.5, 0], ["Al", "1c", 0.5, 0.5, 0.5], ["Al", "1d", 0, 0, 0.5], ["Al", "2g", 0, 0.5, 0.6336]], "relaxed_in": "r²SCAN", "starting_structure": "a calculated one from the Alexandria database"}, "ground_state": {"method": "r²SCAN", "program": "dft", "energy_above_hull_meV_per_atom": 24, "magnetic_order": "none"}, "notes_on_the_results": {"notes": ["The plasma frequency is 4.10 eV in the ab plane and 1.83 along c, with a root mean square of 3.51. On their own k-mesh, these sums have 0.22 states per eV and atom at the Fermi level.", "The resistivity times λ is 22.4 × 10⁻¹⁶ Ω m² in the ab plane and 89.5 along c, with a harmonic mean of 29.8.", "A check of the slopes at some points suggests that the interpolation makes the plasma frequency about 4% too low.", "The remaining notes are on the crystal's structure and ground state.", "Another structure of this formula, one from Alexandria in space group Ibam, lies 17 meV per atom below the crystal."]}, "run_times": {"this_property": ["r²SCAN single point with band energies (10 atoms, 196 k-points, bands at 40 k-points): 15 s on 4 vCPUs (AMD EPYC).", "r²SCAN single point with band energies, 16 runs (10 atoms, 196 k-points): from 11 s (bands at 105 k-points) to 70 s (bands at 2,700 k-points) on 16 vCPUs (AMD EPYC), summing to 8.3 min.", "BoltzTraP2, band interpolation and Boltzmann transport, 5 runs (10 atoms, 5 bands): from 4 s (40 irreducible k-points) to 20 s (1,470 irreducible k-points) on 4 vCPUs (AMD EPYC), summing to 41 s.", "BoltzTraP2, band interpolation and Boltzmann transport, 2 runs (10 atoms, 5 bands): 87 s (3,927 irreducible k-points) and 9.1 min (10,800 irreducible k-points) on 32 vCPUs.", "Together these used 7.9 vCPU-hours."]}}